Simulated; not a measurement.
{"material": "amorphous Al₅₆B₂₉Ca₁₅ oxide", "family": "silicate glasses and oxynitrides", "design": {"base": "Al", "second": "B", "second_percent": 29, "third": "Ca", "third_percent": 15, "fourth": null, "fourth_percent": 0, "nitrogen": 0}, "nominal_atomic_percent": {"Al": 23.09, "B": 11.96, "Ca": 6.19, "O": 58.76}, "method": "One cell of this glass, which learned potentials quenched from the melt and DFT then relaxed. One cell's values scatter about the glass's. Springs kept the hot anions from pairing. So fast a quench leaves more disorder than a real glass has, and the composition may really crystallise or unmix. VASP then calculated the cells in r²SCAN+rVV10 at one k-point, without spin. A cell counts as relaxed if no force is over 0.15 eV/Å. A learned potential proposes how the ions follow a strain or a field, and directions in which it slides are pinned. That can leave one cell's modulus a fifth too high. The moduli are Voigt's averages, an upper bound. Neighbours are counted within 1.32 times the cation's usual distance to its three nearest anions, and their means are over the cations. The mean bond length averages each kind of bond's median. The formation energy is from the elements' crystals and molecules, whose runs had their own cutoff and k-meshes, with no correction. The electrons' responses are plain r²SCAN's. The spectrum is of independent electrons on a finer mesh, with the empty bands raised by HSE06's shift. Tauc's line is fitted where α is 30,000 to 200,000 per cm, and no gap is given where it ends well below the cells' lowest transitions. The index is at 633 nm, from ε∞ in a finite field, with that spectrum's dispersion.", "check_against_measurements": {"summary": "Against measurements on dense films and bulk glasses of oxides and oxynitrides, this method's mean error, and its root-mean-square error in a change, were: density 1% low and 5% (45 cases); Young's modulus 18% low and 21% (29 cases); index 1% high and 3% (34 cases); dielectric constant κ 3% low and 37% (76 cases); Tauc gap 13% low and 23% (31 cases, and 1 with no value). Over amorphous materials of all sorts, they were 1% high and 2% for 50 bond lengths, and 1% high and 13% for 53 coordination numbers. No formation energy or thermal conductivity was compared.", "properties": {"density": {"bar": "met", "least_change_taken_as_resolved": "12%"}, "Young's modulus": {"bar": "missed, with an error in a change of 21% (23% among films), against a bar of 11% and 64% for predicting no change", "least_change_taken_as_resolved": "26%"}, "refractive index": {"bar": "missed, with an error in a change of 4.1% among films, against a bar of 3.5% and 19% for predicting no change", "least_change_taken_as_resolved": "7%"}, "dielectric constant κ": {"bar": "missed, with an error in a change of 37% (45% among films), against a bar of 15% and 90% for predicting no change", "least_change_taken_as_resolved": "45%"}, "Tauc gap": {"bar": "missed, with an error in a change of 23%, against a bar of 9% and 39% for predicting no change", "least_change_taken_as_resolved": "26%"}, "mean bond length": {"bar": "missed, with an error in a change of 2.7% among films, against a bar of 2% and 22% for predicting no change", "least_change_taken_as_resolved": "4%"}, "mean coordination number": {"bar": "missed, with an error in a change of 13% (15% among films), against a bar of 10% and 69% for predicting no change", "least_change_taken_as_resolved": "17%"}}}, "atoms_in_the_cell": {"Al": 24, "B": 12, "Ca": 6, "O": 60}, "density_g_per_cm3": 2.742, "youngs_modulus_gpa": 91.767, "mean_coordination": 4.405, "mean_bond_length_angstrom": 1.849, "formation_energy_ev_per_atom": -3.044, "bulk_modulus_gpa": 52.365, "shear_modulus_gpa": 37.985, "failures": [], "structure_from_the_learned_potential": {"cubic_cell_side_angstrom": 10.683, "positions_angstrom": {"Al": [[9.138, 3.371, 3.601], [4.007, 4.885, 4.772], [8.786, 10.681, 7.548], [2.127, 5.583, 2.331], [10.439, 8.948, 5.325], [6.661, 5.761, 6.404], [3.48, 2.935, 7.346], [6.871, 9.073, 6.243], [4.318, 6.638, 0.25], [5.792, 4.051, 9.399], [7.712, 7.888, 3.386], [6.265, 10.638, 3.56], [0.599, 3.539, 8.218], [4.545, 0.453, 5.92], [4.297, 3.776, 1.502], [9.112, 8.06, 0.982], [1.574, 4.406, 5.47], [5.835, 8.788, 1.69], [5.966, 0.921, 8.203], [4.246, 5.735, 8.017], [8.876, 0.35, 4.543], [4.446, 7.47, 5.442], [5.854, 1.129, 0.395], [8.749, 5.577, 9.572]], "B": [[10.165, 9.397, 9.39], [5.576, 6.607, 3.074], [0.324, 9.676, 2.583], [6.161, 4.018, 4.022], [8.276, 1.47, 1.957], [1.166, 1.641, 10.447], [10.006, 6.12, 2.663], [5.8, 9.077, 9.864], [8.019, 8.195, 8.829], [10.056, 2.709, 5.779], [2.562, 9.618, 5.659], [8.95, 6.96, 5.669]], "Ca": [[0.356, 6.69, 7.974], [3.328, 0.867, 2.503], [1.109, 0.442, 7.476], [8.613, 2.38, 9.614], [7.443, 5.067, 1.534], [1.906, 8.718, 0.57]], "O": [[6.096, 8.82, 3.554], [2.909, 6.799, 1.287], [4.096, 4.054, 8.529], [2.761, 0.264, 5.947], [4.517, 6.548, 3.934], [7.535, 4.35, 9.952], [3.161, 3.53, 5.677], [6.687, 8.174, 9.392], [6.847, 6.316, 3.457], [4.982, 4.093, 3.234], [9.385, 4.948, 2.938], [7.308, 3.548, 3.543], [4.734, 1.73, 7.146], [9.997, 10.665, 8.841], [4.875, 8.586, 0.109], [5.521, 10.544, 1.795], [8.924, 6.389, 0.428], [10.272, 7.251, 5.87], [9.108, 2.082, 4.964], [8.345, 5.806, 5.947], [3.722, 6.756, 9.275], [5.854, 4.542, 5.291], [7.671, 1.233, 7.859], [0.061, 3.585, 4.945], [1.981, 2.38, 7.999], [9.314, 2.316, 2.179], [7.329, 10.422, 5.138], [2.637, 4.023, 1.764], [3.813, 6.086, 6.329], [5.578, 10.127, 6.977], [0.317, 2.438, 9.917], [10.232, 2.487, 7.088], [1.929, 0.772, 0.248], [6.042, 7.475, 6.173], [4.667, 2.138, 1.201], [5.946, 2.236, 9.533], [7.593, 8.607, 1.66], [8.309, 8.109, 5.112], [1.638, 9.926, 2.662], [1.251, 4.835, 7.121], [4.903, 0.798, 4.258], [8.036, 9.091, 7.638], [5.449, 6.956, 1.75], [5.092, 4.862, 0.291], [7.595, 1.451, 0.781], [2.306, 5.31, 4.14], [0.64, 8.726, 9.274], [0.556, 6.251, 2.194], [10.134, 4.702, 8.961], [8.984, 8.833, 9.919], [7.892, 0.639, 3.005], [10.457, 9.203, 1.407], [10.158, 9.839, 3.758], [6.048, 5.358, 7.993], [8.583, 6.947, 8.475], [1.375, 9.061, 5.974], [5.827, 10.466, 9.704], [3.655, 8.955, 5.231], [9.306, 7.308, 2.824], [9.784, 10.458, 6.101]]}}, "structure_relaxed_by_dft": {"cubic_cell_side_angstrom": 10.619, "positions_angstrom": {"Al": [[9.094, 3.353, 3.604], [3.954, 4.857, 4.72], [8.736, 0.057, 7.487], [2.089, 5.56, 2.294], [10.349, 8.819, 5.307], [6.604, 5.7, 6.369], [3.41, 2.906, 7.29], [6.831, 9.012, 6.23], [4.272, 6.609, 0.233], [5.729, 4.033, 9.323], [7.683, 7.837, 3.394], [6.251, 10.575, 3.537], [0.607, 3.497, 8.224], [4.491, 0.44, 5.864], [4.247, 3.755, 1.474], [9.076, 8.025, 0.997], [1.532, 4.422, 5.455], [5.804, 8.728, 1.676], [5.908, 0.934, 8.136], [4.162, 5.711, 7.954], [8.861, 0.321, 4.515], [4.428, 7.442, 5.368], [5.823, 1.126, 0.382], [8.689, 5.557, 9.512]], "B": [[10.098, 9.419, 9.357], [5.554, 6.559, 3.036], [0.361, 9.619, 2.569], [6.109, 3.956, 4.002], [8.258, 1.468, 1.938], [1.211, 1.649, 10.395], [9.938, 6.08, 2.612], [5.754, 9.025, 9.79], [7.99, 8.165, 8.783], [9.964, 2.698, 5.801], [2.526, 9.555, 5.563], [8.934, 6.828, 5.679]], "Ca": [[0.447, 6.648, 8.004], [3.318, 0.895, 2.528], [1.158, 0.294, 7.523], [8.59, 2.386, 9.519], [7.39, 4.997, 1.513], [1.97, 8.741, 0.542]], "O": [[6.047, 8.75, 3.548], [2.894, 6.79, 1.296], [4.022, 4.032, 8.467], [2.698, 0.274, 5.861], [4.48, 6.497, 3.881], [7.472, 4.328, 9.875], [3.102, 3.509, 5.621], [6.651, 8.115, 9.348], [6.821, 6.263, 3.438], [4.938, 4.058, 3.197], [9.305, 4.928, 2.939], [7.263, 3.489, 3.536], [4.671, 1.716, 7.085], [9.886, 0.076, 8.839], [4.814, 8.538, 0.097], [5.504, 10.481, 1.779], [8.832, 6.363, 0.436], [10.261, 7.105, 5.883], [9.063, 2.04, 4.956], [8.287, 5.691, 5.93], [3.617, 6.738, 9.206], [5.787, 4.492, 5.266], [7.594, 1.269, 7.764], [0.01, 3.607, 4.971], [1.946, 2.29, 7.968], [9.3, 2.31, 2.172], [7.314, 10.319, 5.1], [2.588, 3.989, 1.744], [3.769, 6.072, 6.264], [5.522, 10.055, 6.93], [0.356, 2.48, 9.932], [10.118, 2.485, 7.114], [1.964, 0.736, 0.203], [6.021, 7.418, 6.117], [4.629, 2.126, 1.181], [5.881, 2.232, 9.464], [7.563, 8.579, 1.673], [8.334, 8.02, 5.12], [1.678, 9.881, 2.653], [1.301, 4.783, 7.142], [4.903, 0.824, 4.227], [7.988, 9.083, 7.617], [5.443, 6.899, 1.706], [5.028, 4.841, 0.264], [7.563, 1.467, 0.764], [2.241, 5.306, 4.102], [0.669, 8.801, 9.175], [0.521, 6.179, 2.057], [10.081, 4.683, 8.937], [8.953, 8.791, 9.878], [7.873, 0.627, 2.982], [10.442, 9.157, 1.381], [10.131, 9.767, 3.74], [5.968, 5.346, 7.955], [8.56, 6.923, 8.409], [1.376, 8.94, 5.912], [5.786, 10.41, 9.629], [3.653, 8.934, 5.141], [9.282, 7.29, 2.82], [9.764, 10.366, 6.087]]}}, "run_times": ["melt and quench on the learned potential PET-MAD-S 1.6 (with VASP's single points, to correct its pressure), 6 runs (97 to 102 atoms): 5,589 to 6,429 s each on 4 vCPUs (AMD EPYC).", "r²SCAN+rVV10 relaxation in VASP, 6 runs (97 to 102 atoms): 194 to 760 s each on 16 vCPUs (AMD EPYC, Intel Xeon).", "r²SCAN response to a field in VASP, 4 runs (97 to 102 atoms): 1,021 to 1,545 s each on 16 vCPUs (AMD EPYC).", "r²SCAN+rVV10 force constants in VASP, 4 runs (97 to 102 atoms): 460 to 648 s each on 16 vCPUs (AMD EPYC, Intel Xeon).", "r²SCAN+rVV10 elastic constants in VASP, 6 runs (97 to 102 atoms): 667 to 984 s each on 16 vCPUs (AMD EPYC, Intel Xeon).", "HSE06 levels in VASP, 4 runs (97 to 102 atoms): 151 to 230 s each on 16 vCPUs (AMD EPYC).", "r²SCAN optical spectrum in VASP, 4 runs (97 to 102 atoms): 513 to 798 s each on 16 vCPUs (AMD EPYC, Intel Xeon)."]}